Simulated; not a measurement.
{"formula": "Ir2ZnAl", "space_group": "P4/mmm", "property": "electron–phonon coupling and superconductivity", "method": {"name": "Harmonic phonons and their coupling to the electrons by linear response in r²SCAN, without spin–orbit coupling, and then the isotropic Eliashberg equations, with an assumed μ* of 0.13, the conventional value (arXiv:cond-mat/9604124), which we take at the phonons' root mean square energy", "program": "our DFT code", "known_error": "In our tests on 39 superconductors it gave 0.3 to 5.5 times the measured transition temperature, and typically 1.3 times, on 20 its λ was typically 1.5 times the value inferred from experiment, and a few metals that hardly superconduct, or don't, got transitions of up to 12 K."}, "notes": ["The mesh of phonons stands for a supercell 12 Å wide. The electrons' smearing of 0.4 eV, with which the phonons were calculated, can hide a weak charge-density wave. For the sums over the Fermi surface, the phonons and their coupling were interpolated onto a much denser mesh.", "Spin–orbit coupling is left out, which may matter with Ir.", "A transition temperature of zero means that none was found down to 0.1 K."], "structure": {"cell": {"a": 2.99, "c": 6.013}, "sites": [["Ir", "2g", 0, 0, 0.255], ["Zn", "1c", 0.5, 0.5, 0], ["Al", "1d", 0.5, 0.5, 0.5]], "relaxed_in": "r²SCAN", "starting_structure": "a calculated one from the Open Quantum Materials Database"}, "values": {"electron_phonon_coupling_lambda": 0.12, "lambda_by_the_element_that_moves": {"Ir": 0.09, "Zn": 0.02, "Al": 0.02}, "three_lowest_branches_share_of_lambda_percent": 46, "most_strongly_coupled_share_of_the_zone_that_gives_half_of_lambda_percent": 30, "superconducting_temperature_K": 0.0, "superconducting_temperature_at_other_mu_star_K": {"0.10": 0, "0.16": 0}, "superconducting_temperature_anisotropic_K": 0.0, "sommerfeld_coefficient_with_phonon_enhancement_mJ_per_K2_per_mol_of_formula_units": 2.3, "states_of_both_spins_at_fermi_level_per_eV_per_atom": 0.22, "plasma_energy_eV": 6.9, "root_mean_square_fermi_speed_1e6_m_per_s": 1.07, "coupling_weighted_logarithmic_mean_phonon_energy_meV": 16, "coupling_weighted_root_mean_square_phonon_energy_meV": 22, "lambda_times_mean_square_phonon_energy_meV2": 58, "phonon_energy_below_which_half_of_lambda_lies_meV": 15, "highest_phonon_energy_meV": 49}, "ground_state": {"method": "r²SCAN", "program": "our DFT code", "energy_above_hull_meV_per_atom": 0, "magnetic_order": "none"}, "notes_on_the_results": {"notes": ["With an eighth of the points on the mesh for the Fermi surface, λ comes out within 1%. The full mesh's density of states is within 3% of the converged one. The phonons' own mesh wasn't refined.", "The remaining notes are on the crystal's structure and ground state.", "An estimate puts this formula's other structure higher. It rests on a stored DFT result in VASP's r²SCAN, shifted by a fit to the scale of our DFT code's r²SCAN. Only the shift depends on a structure that a learned potential relaxed."]}, "run_times": {"this_property": ["Our DFT code, r²SCAN single point (4 atoms, 192 k-points): 6 s on 4 vCPUs (Intel Xeon).", "Our DFT code, r²SCAN relaxation (4 atoms, 648 k-points, 3 steps): 11 s on 4 vCPUs (Intel Xeon).", "Our DFT code, r²SCAN relaxation (4 atoms, 3,872 k-points, 3 steps): 8 s on 16 vCPUs (Intel Xeon).", "Our DFT code, r²SCAN DFPT electron–phonon coupling with its ground state, Boltzmann resistivity and Eliashberg equations (4 atoms, 864 k-points, 32-point q-mesh, 10,976-point fine k- and q-mesh): 11 min on 16 vCPUs (Intel Xeon).", "Together these used 3.0 vCPU-hours."]}}